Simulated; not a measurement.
{"formula": "Na2ErBiS4", "space_group": "P2/m", "property": "band gap", "method": {"name": "HSE06, without phonons or spin–orbit coupling, but for the values that name the coupling", "program": "Our DFT code (and our DFT code for the ground state's spin–orbit coupling)", "known_error": "In our tests on 56 compounds of Tl, Pb or Bi, HSE06 without spin–orbit coupling missed the measured gap by 0.5 eV on average, and was usually too wide."}, "notes": ["Real 4f levels can lie within the gap, and absorb light below it.", "In our tests on 16 gaps under 4 eV, HSE06 with the coupling was 0.2 eV narrower than measured on average, and it can be 1 eV narrower in an ionic crystal.", "Coordinates of k are in the reciprocal axes of the conventional cell.", "The remaining notes are on the crystal's structure and ground state.", "Er is calculated as trivalent, with its 4f electrons held in the core, so their moment and levels are left out. Its PAW file is pslibrary's, regenerated with an added f projector that was set by agreement with VASP."], "structure": {"cell": {"a": 6.95, "b": 3.984, "c": 7.041, "beta": 109.04}, "sites": [["Na", "1a", 0, 0, 0], ["Na", "1e", 0.5, 0.5, 0], ["Er", "1f", 0, 0.5, 0.5], ["Bi", "1g", 0.5, 0, 0.5], ["S", "2m", 0.2346, 0, 0.7279], ["S", "2n", 0.2453, 0.5, 0.2654]], "relaxed_in": "r²SCAN", "starting_structure": "a calculated one from the Alexandria database"}, "values": {"band_gap_eV": 2.75, "gap_type": "indirect", "valence_top_at": "zone-boundary point k = (0, 0.5, 0)", "conduction_bottom_at": "zone-boundary point k = (0, 0, 0.5)", "least_direct_gap_eV": 2.9, "least_direct_gap_at": "zone-boundary point k = (0.5, 0, 0)", "band_gap_with_spin_orbit_eV": 2.23, "least_direct_gap_with_spin_orbit_eV": 2.35}, "ground_state": {"method": "r²SCAN", "program": "Our DFT code, and our DFT code for spin–orbit coupling", "energy_above_hull_meV_per_atom": 3, "band_gap_eV": 2.44, "band_gap_with_spin_orbit_eV": 1.93, "magnetic_order_without_4f_moments": "none"}, "notes_on_the_results": {"notes": ["The gap with spin–orbit coupling is HSE06's, less the 0.52 eV that the coupling takes from the gap in r²SCAN on this structure. That is only an estimate. The least direct gap with it is estimated in the same way. HSE06 itself wasn't run with the coupling, which the build that ran it can't add with 4f electrons in the core.", "The remaining notes are on the crystal's structure and ground state.", "The earlier builds can't add it with PAW files that hold 4f electrons in the core. The two runs' gaps are 1.93 eV with the coupling and 2.44 eV without it, and the gap that is given adds that change to the ground state's own."]}, "run_times": {"this_property": ["Our DFT code, HSE06 single point with band energies (8 atoms, 54 k-points, bands at 6 k-points): 3.4 min on 16 vCPUs (Intel Xeon)."]}}